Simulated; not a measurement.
{"formula": "LiCd4Ge5O14(OH)", "space_group": "P-1", "property": "spin–orbit splittings at the band edges", "method": {"name": "r²SCAN with spin–orbit coupling", "program": "dft", "known_error": "In our tests on 11 semiconductors with no atom heavier than tellurium, r²SCAN's split-off energies were typically 5% under the measured ones (in Carrier and Wei, arXiv:cond-mat/0403409), while its gaps are usually too narrow, and its spin splittings have had only one test against measurement (Sakano et al., arXiv:1205.3005)."}, "notes": ["The bands, and so the gap, were made self-consistent with spin–orbit coupling, with no atom moved.", "The crystal has an inversion, which with time reversal keeps every level twofold, so no band's spins are split.", "Coordinates of k are in the reciprocal axes of the conventional cell.", "The remaining notes are on the crystal's structure and ground state.", "The gap in r²SCAN is typically 20 to 30% too narrow, by our tests."], "structure": {"cell": {"a": 7.078, "b": 7.943, "c": 12.288, "alpha": 105.49, "beta": 93.08, "gamma": 94.44}, "sites": [["Li", "2i", 0.1766, 0.364, 0.4047], ["Cd", "2i", 0.225, 0.7561, 0.9808], ["Cd", "2i", 0.3156, 0.9634, 0.2646], ["Cd", "2i", 0.3673, 0.1824, 0.5568], ["Cd", "2i", 0.4458, 0.4037, 0.8504], ["Ge", "2i", 0.0708, 0.5259, 0.1743], ["Ge", "2i", 0.141, 0.7236, 0.4436], ["Ge", "2i", 0.2061, 0.9912, 0.7738], ["Ge", "2i", 0.2792, 0.1812, 0.0418], ["Ge", "2i", 0.3946, 0.6441, 0.6479], ["O", "2i", 0.0086, 0.0049, 0.3038], ["O", "2i", 0.0646, 0.208, 0.4957], ["O", "2i", 0.0805, 0.5448, 0.3216], ["O", "2i", 0.1035, 0.2977, 0.1192], ["O", "2i", 0.1444, 0.0662, 0.913], ["O", "2i", 0.1519, 0.4731, 0.8895], ["O", "2i", 0.235, 0.5885, 0.5245], ["O", "2i", 0.2449, 0.6756, 0.1506], ["O", "2i", 0.2724, 0.7765, 0.7597], ["O", "2i", 0.3162, 0.886, 0.4368], ["O", "2i", 0.3393, 0.0109, 0.0956], ["O", "2i", 0.3806, 0.1199, 0.7316], ["O", "2i", 0.4023, 0.2387, 0.3787], ["O", "2i", 0.4411, 0.4524, 0.6788], ["O", "2i", 0.4658, 0.3237, 0.0242], ["H", "2i", 0.0216, 0.0814, 0.3878]], "relaxed_in": "r²SCAN", "starting_structure": "a calculated one from the Materials Project"}, "values": {"r²SCAN_gap_without_the_coupling_eV": 2.57, "r²SCAN_gap_with_the_coupling_eV": 2.57, "valence_top_at": "near k = (0.44, 0.12, 0.1)", "conduction_bottom_at": "Γ", "valence_spin_splitting_meV": 0, "valence_spin_splitting_coefficient_α_eV_Å": 0, "conduction_spin_splitting_meV": 0, "conduction_spin_splitting_coefficient_α_eV_Å": 0}, "ground_state": {"method": "r²SCAN", "program": "dft", "energy_above_hull_meV_per_atom": 1, "magnetic_order": "none"}, "notes_on_the_results": {"notes": ["Without the coupling, neither edge is a threefold level that lies clear of the other bands, so no split-off energy is given."]}, "run_times": {"this_property": ["r²SCAN+SOC single point with band energies (52 atoms, 18 k-points, with a search for the band edges over many further k-points): 2.1 min on 16 vCPUs (Intel Xeon)."]}}